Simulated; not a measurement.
{"formula": "DyCo6Ge6", "space_group": "P6/mmm", "property": "magnetic ground state among collinear orders", "method": {"name": "r²SCAN", "program": "our DFT code", "known_error": "On metals of V to Ni other than oxides and halides in our tests, it told rightly whether a magnet has a net moment or is an antiferromagnet in 82 of 96, made strong magnets' net moments 14% too large on average, and gave moments to 13 of 22 that have no magnetic order. Its competing phases and elements may have used one too. Put on one zero, their energies agreed within 0.13 meV per atom in nine of ten, but about one magnetic run in fifty ended in another state."}, "notes": ["The moments are spins alone, and a site's is that within a sphere whose radius is about 0.4 of its atom's shortest bond.", "Dy is calculated as trivalent, with its 4f electrons held in the core, so their moment and levels are left out. Its PAW file is pslibrary's, regenerated with an added f projector that was set by agreement with VASP.", "r²SCAN puts the magnetic metals Cr, Fe and Co too low in energy beside many of their compounds, so one that has been made can seem unstable, most of all where that element is among its competing phases.", "Plain r²SCAN's moments in the antiferromagnetic metals that we tested were about right where the measured ones are large, but 1 to 2 μB too high where those are about 2 μB or less. Plain r²SCAN also gives moments, small or large, to many metals that have no magnetic order."], "caution": "Some of these results are doubtful; see the notes after them.", "values": {"magnetic_order_without_4f_moments": "antiferromagnetic", "kind_of_order_is_decided_in_this_method": true, "net_moment_without_4f_moments_μB_per_formula_unit": 0.0, "site_moments_without_4f_moments_μB": {"Co": [0.85, -0.85, 0.57, -0.57]}, "list_of_orders": [{"order": "the ground state's order (spins opposed in 2/3 of the Co–Co pairs at 2.55 Å, all at 3.91 Å, all at 3.94 Å and 2/3 at 4.41 Å)", "energy_meV_per_magnetic_atom": -43}, {"order": "spins opposed in 2/3 of the Co–Co pairs at 2.55 Å, all at 3.91 Å, all at 3.94 Å and 1/3 at 4.41 Å", "energy_meV_per_magnetic_atom": -43}, {"order": "spins opposed in all of the Co–Co pairs at 2.55 Å, all at 3.91 Å, all at 3.94 Å and all at 4.41 Å (0.9 μB on only 2/3 of the Co)", "energy_meV_per_magnetic_atom": -41}, {"order": "spins opposed in 2/3 of the Co–Co pairs at 2.55 Å, all at 3.91 Å, none at 3.94 Å and 1/3 at 4.41 Å (0.4 μB on Co)", "energy_meV_per_magnetic_atom": -31}, {"order": "parallel spins (1.1 μB on Co)", "energy_meV_per_magnetic_atom": 0}]}, "structure": {"cell": {"a": 5.067, "c": 7.781}, "sites": [["Dy", "1a", 0, 0, 0], ["Co", "6i", 0.5, 0, 0.2511], ["Ge", "2c", "1/3", "2/3", 0], ["Ge", "2d", "1/3", "2/3", 0.5], ["Ge", "2e", 0, 0, 0.3454]], "relaxed_in": "r²SCAN", "starting_structure": "a calculated one from the Materials Project"}, "ground_state": {"method": "r²SCAN", "program": "our DFT code", "energy_above_hull_meV_per_atom": 78}, "notes_on_the_results": {"notes": ["By their coarse meshes of k-points, the list's energies can be several meV off.", "Another structure of this formula, one built by analogy with a form of DyFe₆Ge₆, in space group Cmc2_1, lies 5 meV per atom below the crystal.", "Spins are opposed in 2/3 of the Co–Co pairs at 2.53 Å. The spins form alternating (101) layers, 1.9 Å apart.", "This is the lowest state found from 16 collinear starts. The list's distances and energies, per Co, are from rougher runs with fewer k-points, on the structure relaxed from parallel spins. With the two compared states relaxed and with the full k-points, this state lies 21 meV per Co below the state whose large Co spins are parallel. The list leaves out further states, from −28 up."]}}